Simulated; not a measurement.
{"formula": "ZnSe", "space_group": "R3m", "property": "spin–orbit splittings at the band edges", "method": {"name": "r²SCAN with spin–orbit coupling", "program": "dft", "known_error": "In our tests on 11 semiconductors with no atom heavier than tellurium, r²SCAN's split-off energies were typically 5% under the measured ones (in Carrier and Wei, arXiv:cond-mat/0403409), while its gaps are usually too narrow, and its spin splittings have had only one test against measurement (Sakano et al., arXiv:1205.3005)."}, "notes": ["The bands, and so the gap, were made self-consistent with spin–orbit coupling, with no atom moved.", "The remaining notes are on the crystal's structure and ground state.", "The gap in r²SCAN is typically 20 to 30% too narrow, by our tests."], "values": {"r²SCAN_gap_without_the_coupling_eV": 1.89, "r²SCAN_gap_with_the_coupling_eV": 1.77, "valence_top_at": "Γ", "conduction_bottom_at": "Γ", "valence_split_off_energy_eV": 0.37, "valence_spin_splitting_meV": 0, "valence_spin_splitting_coefficient_α_eV_Å": "under 0.05", "conduction_spin_splitting_meV": 0, "conduction_spin_splitting_coefficient_α_eV_Å": "under 0.05"}, "measured": ["Measured on ZnSe (cubic, F-43m): band gap 2.6 eV.", "Measured on ZnSe (F-43m): band gap 2.8 eV (bulk).", "Measured on ZnSe (F-43m): band gap 2.8 eV (0 K)."], "structure": {"cell": {"a": 4.003, "c": 39.346}, "sites": [["Zn", "3a", 0, 0, 0], ["Zn", "3a", 0, 0, 0.1668], ["Zn", "3a", 0, 0, 0.4166], ["Zn", "3a", 0, 0, 0.5835], ["Se", "3a", 0, 0, 0.0624], ["Se", "3a", 0, 0, 0.2293], ["Se", "3a", 0, 0, 0.4791], ["Se", "3a", 0, 0, 0.6459]], "relaxed_in": "r²SCAN", "starting_structure": "a calculated one from the Alexandria database"}, "ground_state": {"method": "r²SCAN", "program": "dft", "energy_above_hull_meV_per_atom": 0, "magnetic_order": "none"}, "notes_on_the_results": {"notes": ["Without the coupling, the valence edge at Γ has three levels within 48 meV. With it, the second pair of levels there lies 31 meV lower than the first, and the third 390 meV lower. That fits one threefold level which the crystal field has split, with a split-off energy of 373 meV, though the levels' orbitals weren't examined.", "Without the coupling, the conduction edge isn't a threefold level that lies clear of the other bands, so it gets no split-off energy.", "Spins at the valence edge: the band's two branches lie within 1 meV of each other. Near Γ they have no splitting that is linear in k, or one with a coefficient under 0.05 eV Å. The fit gives about 0.011, which is too small to be resolved here.", "Spins at the conduction edge: the band's two branches lie within 1 meV of each other. Near Γ they have no splitting that is linear in k, or one with a coefficient under 0.05 eV Å. The fit gives about 0.018, which is too small to be resolved here."]}, "run_times": {"this_property": ["r²SCAN+SOC single point with band energies (8 atoms, 64 k-points, with a search for the band edges over many further k-points): 18 s on 16 vCPUs (AMD EPYC)."]}}